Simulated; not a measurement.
{"formula": "C11H9N5O6", "space_group": "P-1", "property": "relaxed structure and formation energy", "method": {"name": "r²SCAN+rVV10", "program": "dft", "known_error": "On molecular and organic crystals with hydrogen in our tests, none with a Hubbard U, it put 14 formation energies 0.1 eV per atom below their measured enthalpies, and made volumes 5% too small, on average. Its competing phases and elements may have used any of our builds. Put on one zero, their energies agreed within 0.13 meV per atom in nine of ten, but about one magnetic run in fifty ended in another state."}, "notes": ["The hull is built from a list of measured and predicted phases of these elements, in the same method. Most of those were relaxed by a learned potential and then loosely by DFT, which in a few left the potential's cell as it was.", "The formation energy leaves out zero-point energy, which matters with so much hydrogen, and in our tests those of compounds rich in N–H bonds lay 0.06 to 0.19 eV per atom below their measured enthalpies.", "The cohesive energy is relative to free atoms, and not to free molecules.", "An organic compound can lie far above the hull and still keep, since its bonds change only over high barriers.", "The groups are judged by their atoms' distances, and leave out bonds to metals.", "A label such as C1 counts that element's sites, in the structure's order.", "The formation energy is relative to graphite, H₂ molecules, O₂ molecules and N₂ molecules.", "Our list of phases has no other structure of this formula, so none was compared."], "caution": "Some of these results are doubtful; see the notes after them.", "values": {"formation_energy_eV_per_atom": -0.205, "energy_above_hull_meV_per_atom": 402, "cohesive_energy_eV_per_atom": 4.94, "band_gap_eV": 1.92, "gap_is_direct": false, "least_direct_gap_eV": 1.94, "density_g_per_cm3": 1.72, "volume_Å3_per_atom": 9.57, "magnetic_order": "none", "covalent_groups_of_non_metals_per_formula_unit": {"C7H3N2O6": 1, "C4H6N3": 1}, "dimensions_of_bonding": 0, "is_polar": false, "nearest_neighbours_Å": {"H–N": 1.01, "C–H": 1.08, "O–N": 1.22, "C–O": 1.25, "C–N": 1.31, "C–C": 1.37}, "neighbours": {"C1 and C3": "2 C at 1.38 to 1.39 Å and 1 N at 1.46 Å", "C2, C4 and C5": "1 H at 1.08 to 1.09 Å and 2 C at 1.38 to 1.39 Å (C–C–C 116 to 119°)", "C6": "3 C (2 at 1.39 and 1 at 1.51 Å)", "C7, C10 and C11": "1 H at 1.08 Å, 1 N at 1.31 to 1.35 Å and 1 C at 1.37 to 1.42 Å (N–C–C 120 to 122°)", "C8": "2 O at 1.25 and 1.26 Å (127° apart) and 1 C at 1.51 Å", "C9": "2 N at 1.32 and 1.35 Å and 1 C at 1.42 Å", "H1, H2, H3, H4, H6 and H9": "1 C at 1.08 to 1.09 Å", "H5": "1 N at 1.01 Å, facing 1 O at 2.14 Å (N–H···O 159°)", "H7 and H8": "1 N at 1.04 to 1.08 Å, facing 1 O at 1.52 to 1.72 Å (N–H···O 177 to 178°)", "O1, O2, O3 and O4": "1 N at 1.22 to 1.23 Å", "O5 and O6": "1 C at 1.25 to 1.26 Å", "N1 and N2": "2 O at 1.22 to 1.23 Å (124° apart) and 1 C at 1.46 Å", "N3": "2 C at 1.31 and 1.35 Å (119° apart)", "N4": "2 H at 1.01 and 1.04 Å (119° apart) and 1 C at 1.32 Å", "N5": "1 H at 1.08 Å and 2 C at 1.34 and 1.35 Å (C–N–C 121°)"}, "lowest_mixture_of_other_formulas": [{"formula": "NH4HCO3", "space_group": "Pccn", "share_of_atoms": 0.484, "formation_energy_eV_per_atom": -0.965, "structure_is_from": "the Materials Project"}, {"formula": "C", "share_of_atoms": 0.258}, {"formula": "C3H3O3N3", "space_group": "C2/c", "share_of_atoms": 0.194, "formation_energy_eV_per_atom": -0.711, "structure_is_from": "the Materials Project"}, {"formula": "N2", "space_group": "P4_2/mnm", "share_of_atoms": 0.065, "formation_energy_eV_per_atom": -0.047, "structure_is_from": "the Materials Project"}], "energy_above_that_mixture_meV_per_atom": 402}, "structure": {"cell": {"a": 7.425, "b": 8.884, "c": 9.396, "alpha": 84.32, "beta": 83.32, "gamma": 75.08}, "sites": [["C", "2i", 0.0094, 0.0203, 0.2379], ["C", "2i", 0.0256, 0.8615, 0.2369], ["C", "2i", 0.0823, 0.2028, 0.6558], ["C", "2i", 0.1081, 0.8868, 0.6616], ["C", "2i", 0.202, 0.1148, 0.5533], ["C", "2i", 0.2153, 0.9557, 0.5565], ["C", "2i", 0.278, 0.5255, 0.9477], ["C", "2i", 0.3384, 0.8597, 0.4418], ["C", "2i", 0.3787, 0.4173, 0.8469], ["C", "2i", 0.4286, 0.7107, 0.8458], ["C", "2i", 0.4779, 0.3866, 0.258], ["H", "2i", 0.1191, 0.7924, 0.1566], ["H", "2i", 0.1148, 0.7635, 0.6629], ["H", "2i", 0.1784, 0.49, 0.0294], ["H", "2i", 0.283, 0.1682, 0.4698], ["H", "2i", 0.2885, 0.2314, 0.9359], ["H", "2i", 0.3801, 0.3567, 0.3436], ["H", "2i", 0.4483, 0.1928, 0.7812], ["H", "2i", 0.4384, 0.6073, 0.3403], ["H", "2i", 0.4498, 0.8265, 0.8482], ["O", "2i", 0.0473, 0.5515, 0.2644], ["O", "2i", 0.1289, 0.227, 0.1407], ["O", "2i", 0.1757, 0.424, 0.563], ["O", "2i", 0.2092, 0.0141, 0.0301], ["O", "2i", 0.3522, 0.7146, 0.4592], ["O", "2i", 0.4128, 0.9311, 0.3391], ["N", "2i", 0.069, 0.3706, 0.6509], ["N", "2i", 0.1239, 0.0917, 0.1289], ["N", "2i", 0.3037, 0.666, 0.9472], ["N", "2i", 0.3629, 0.2718, 0.8502], ["N", "2i", 0.4945, 0.4695, 0.7435]], "relaxed_in": "r²SCAN+rVV10", "before_relaxation": {"source": "a measured one from the Crystallography Open Database", "space_group": "P-1", "cell": {"a": 7.676, "b": 8.882, "c": 9.611, "alpha": 84.64, "beta": 82.06, "gamma": 74.88}, "sites": [["C", "2i", 0.0062, 0.0203, 0.2423], ["C", "2i", 0.023, 0.8631, 0.2384], ["C", "2i", 0.0809, 0.2017, 0.6561], ["C", "2i", 0.1083, 0.8857, 0.6574], ["C", "2i", 0.1996, 0.1155, 0.5541], ["C", "2i", 0.2128, 0.9561, 0.5541], ["C", "2i", 0.2849, 0.5228, 0.9481], ["C", "2i", 0.3348, 0.8611, 0.4398], ["C", "2i", 0.3798, 0.414, 0.8477], ["C", "2i", 0.427, 0.7073, 0.8436], ["C", "2i", 0.4818, 0.391, 0.2583], ["H", "2i", 0.1014, 0.8026, 0.1675], ["H", "2i", 0.1152, 0.7772, 0.6592], ["H", "2i", 0.2008, 0.4913, 0.0196], ["H", "2i", 0.2713, 0.1643, 0.4849], ["H", "2i", 0.282, 0.249, 0.928], ["H", "2i", 0.4009, 0.3575, 0.3312], ["H", "2i", 0.432, 0.209, 0.795], ["H", "2i", 0.447, 0.592, 0.337], ["H", "2i", 0.4478, 0.8083, 0.842], ["O", "2i", 0.0483, 0.5515, 0.2624], ["O", "2i", 0.1214, 0.2298, 0.1457], ["O", "2i", 0.1709, 0.4255, 0.5666], ["O", "2i", 0.2033, 0.0172, 0.0346], ["O", "2i", 0.3477, 0.7154, 0.4547], ["O", "2i", 0.4092, 0.9322, 0.3407], ["N", "2i", 0.0672, 0.3702, 0.6528], ["N", "2i", 0.1182, 0.0946, 0.1334], ["N", "2i", 0.3065, 0.6639, 0.9479], ["N", "2i", 0.3622, 0.2677, 0.8529], ["N", "2i", 0.4924, 0.4633, 0.7452]]}}, "measured": ["Measured at 120 K: a = 7.676 Å, b = 8.882 Å, c = 9.611 Å, α = 84.64°, β = 82.06° and γ = 74.88° (CrystEngComm, 2012; COD 7208514). The relaxed volume is 5.1% smaller. In the measured cell, the relaxed fractional coordinates put every atom but H within 0.07 Å of its measured place, and every H within 0.21 Å. A measured place of H is often rough, above all where it was found with X-rays, which hardly see H and put it too near the atom that it is bonded to."], "notes_on_the_results": {"notes": ["DFT reaches this structure both by itself and after a learned potential has taken the relaxation's first steps. No distortion of lower symmetry was looked for, except any that an order of spins or orbitals brings, so the crystal may be unstable against one.", "Its volume ends 5% smaller than in the measured structure from which it began. The calculation leaves out thermal and zero-point expansion.", "The strongest bonds, judged by their lengths, form separate C₇H₃O₆N₂ and C₄H₆N₃ groups, and the shortest contact between those is H–O at 1.52 Å. Between atoms other than H it is O–N at 2.60 Å.", "No moments survive from a start with parallel spins.", "The band gap is indirect, from the zone-boundary point k = (0.5, 0.5, 0.5) to the zone-boundary point k = (0, 0.5, 0). The least direct gap lies at the zone-boundary point k = (0.5, 0.5, 0). Here k is in the reciprocal axes of the conventional cell.", "In our tests on crystals of molecules, so narrow a gap in r²SCAN+rVV10 was typically 25 to 40% narrower than HSE06's, which may itself be too narrow."]}, "run_times": {"relaxation_and_ground_state": ["The learned potential PET-MAD, first guess at the structure, which DFT may not use (62 atoms): 63 s on 4 vCPUs (AMD EPYC).", "r²SCAN+rVV10 single point, 2 runs (62 atoms, spin-polarised): 11 s (3×3×3 k-mesh) and 18 s (18 k-points) on 16 vCPUs (AMD EPYC).", "r²SCAN+rVV10 relaxation, 5 runs (62 atoms): from 14 s (3×3×3 k-mesh, 2 steps) to 32 s (72 k-points, 2 steps) on 16 vCPUs, summing to 1.9 min.", "r²SCAN+rVV10 single point with band energies, 3 runs (62 atoms, 3×3×3 k-mesh): from 25 s (bands at 67 k-points) to 34 s (bands at 77 k-points) on 16 vCPUs, summing to 84 s.", "Together these used 64 vCPU-minutes."]}}